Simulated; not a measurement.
{"formula": "ScRuP", "space_group": "P-62m", "property": "optical response and colour of a metal", "method": {"name": "r²SCAN", "program": "dft", "known_error": "In our tests on 21 metals, its reflectance near 633 nm missed the measured one by 4 percentage points in the median, but by 19 to 28 in copper, TiN and AuAl₂, and in an earlier test by 38 in VN."}, "notes": ["The spectrum is that of independent particles, without local fields or spin–orbit coupling. The free electrons' damping isn't calculated, but taken as 0.1 eV. The transitions between bands are smeared by 0.1 eV, and their lifetimes, which would smooth peaks and dips, are left out.", "A reflectance is a flat surface's at normal incidence, and the colour is that of its mirror reflection in daylight. They and ε are means over polarisations. The film is free-standing and has that mean ε, and the sunlight is AM1.5G. The sphere is far smaller than the wavelength, and a value for a range is a mean over photon energy. The dip is the lowest clear local minimum from 390 to 750 nm, and its place is only rough.", "The lowest plasmon is taken as the first energy at which ε₁ rises through zero with an ε₂ under 2, or under 5 if that zero is sharp. The strongest peak of energy loss can lie far higher. Over 8 eV ε₁ often grazes zero, so the plasmon can be many eV wide, and another zero could have counted. Its energy hasn't been tested against measurement."], "caution": "Some of these results are doubtful; see the notes after them.", "values": {"unscreened_plasma_energy_of_free_electrons_eV": 4.1, "least_unscreened_plasma_energy_over_polarisations_eV": 1.52, "polarisation_of_plasmon_and_onset": "along c", "lowest_plasmon_eV": 20.38, "interband_onset_eV": 0.38, "reflectance_percent": {"450 nm": 47, "550 nm": 47, "633 nm": 46, "650 nm": 45}, "permittivity_at_633_nm": {"ε1": 14, "ε2": 19}, "dip_in_reflectance": {"wavelength_nm": 690, "reflectance_percent": 44}, "interband_ε2": {"0.5 eV": 7.6, "0.75 eV": 8.7, "1 eV": 11, "1.25 eV": 15, "1.5 eV": 15, "2 eV": 20, "3 eV": 19, "5 eV": 9.3}, "colour_CIELAB": {"L*": 74, "a*": 0, "b*": 0, "C*": 0}, "sunlight_absorbed_by_an_opaque_piece_percent": 48, "daylight_through_a_10_nm_film_percent": 23, "width_of_hyperbolic_range_eV": 1.14, "absorption_of_a_small_sphere_in_water_um2_per_um3": {"400 to 700 nm": 11, "700 to 1350 nm": 5.7}, "mean_interband_ε2_from_800_to_2500_nm": 12}, "structure": {"cell": {"a": 6.54, "c": 3.618}, "sites": [["Sc", "3f", 0.4099, 0, 0], ["Ru", "3g", 0.7569, 0, 0.5], ["P", "1a", 0, 0, 0], ["P", "2d", "1/3", "2/3", 0.5]], "relaxed_in": "r²SCAN", "starting_structure": "a calculated one from the Materials Project"}, "ground_state": {"method": "r²SCAN", "program": "dft", "energy_above_hull_meV_per_atom": 0, "magnetic_order": "none"}, "notes_on_the_results": {"notes": ["The free electrons' plasma energy is 4.10 eV (1.5 across c and 6.8 along c). The plasmon is given for light polarised along c, where the crystal conducts best. That polarisation's ε₁ first rises through zero at 1.68 eV, but with an ε₂ of 6.5 that is too damped to count as a plasmon. The lowest zero that is sharp, or has little loss, is the plasmon at 20.38 eV.", "Up to 8 eV, the mean ε₂ of the transitions between bands has a local peak of 21 at 2.1 eV. For light polarised along c, the ε₂ of the transitions between bands first reaches 1 at 0.38 eV. A clear window, in which it stays under 1 just above the plasmon, is looked for only where the plasmon lies under 5 eV.", "At 633 nm, by axis, ε is 17 + 24i across c and 7.0 + 9.3i along c. Depending on the polarisation, it reflects 52% across c and 35% along c, a contrast of 17 points.", "Between 0.5 and 5 eV, a small sphere of it in water absorbs with its most prominent peak at 1.55 eV, where its cross-section for each volume is 11 μm² per μm³ and ε is −3.2 + 6.2i for the polarisation that absorbs most. By 5 eV that cross-section has risen further, to 53. The sphere's plasmon needs ε₁ near −3.5 and a small ε₂.", "From 0.32 eV to 1.46 eV the crystal is hyperbolic: ε₁ is negative for one polarisation and positive for another, and in both larger in size than ε₂. The loss matters least at 0.88 eV, where ε is 28 + 10i across c and −41 + 13i along c. Its lower end is set by the positive ε₁, where ε is 11 + 12i across c. Its upper end is set by the negative ε₁, where ε is −5.8 + 6.0i along c.", "Its free electrons move almost only along one direction. Such a metal often opens a gap by a Peierls distortion, which needs a larger cell or less symmetry than the relaxation allows."]}, "run_times": {"this_property": ["r²SCAN single point with independent-particle optics (9 atoms, 588 k-points, 72 empty bands): 22 min on 4 vCPUs (Intel Xeon)."]}}